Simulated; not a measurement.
{"formula": "Sr2FeSnO6", "space_group": "P4/mmm", "property": "electric field gradients and quadrupole couplings", "method": {"name": "r²SCAN+U (U = 2.5 eV on Fe)", "program": "dft", "known_error": "In our tests on 74 crystals, none a known magnet or with a U, 83 quadrupole couplings lay typically 10% from the measured ones, but small ones can be far off, and in four salts with nearly degenerate d orbitals Fe's Mössbauer splittings were mostly 1.6 to 3 times too large."}, "notes": ["The gradients are for atoms at rest. Vzz is the tensor's principal value of largest size. A coupling is the size of eQVzz/h, for the isotope's tabulated quadrupole moment Q (Stone, IAEA, INDC(NDS)-0833, 2021). A site's number counts its element's sites in the structure's order.", "Spin–orbit coupling is left out, which can move the gradients at and beside Sn. In our tests it moved some heavy elements' by next to nothing, and Bi's in Bi₂Se₃ by over half.", "The gradients are those of the magnetic state, whose order, uneven filling of the orbitals or slight distortion can give a site a gradient or an asymmetry that the structure's symmetry forbids. Where it makes a site's atoms differ, the largest is given. An NQR line leaves out the hyperfine field of that order, which would split it.", "The remaining notes are on the crystal's structure and ground state.", "r²SCAN+U can choose the wrong magnetic order, or give one to a crystal that really has none."], "caution": "Some of these results are doubtful; see the notes after them.", "structure": {"cell": {"a": 3.98, "c": 7.866}, "sites": [["Sr", "2g", 0, 0, 0.2345], ["Fe", "1c", 0.5, 0.5, 0], ["Sn", "1d", 0.5, 0.5, 0.5], ["O", "2e", 0, 0.5, 0.5], ["O", "2f", 0, 0.5, 0], ["O", "2h", 0.5, 0.5, 0.2382]], "relaxed_in": "r²SCAN+U (U = 2.5 eV on Fe)", "starting_structure": "a calculated one from the Materials Project"}, "values": {"sites": {"Sr": {"Vzz_1e21_V_per_m2": 0.2, "asymmetry": 0.0, "isotope": "87Sr", "quadrupole_coupling_size_MHz": 1.49, "highest_NQR_line_MHz": 0.249}, "Fe": {"Vzz_1e21_V_per_m2": -4.83, "asymmetry": 0.0}, "Sn": {"Vzz_1e21_V_per_m2": 8.27, "asymmetry": 0.0}, "O1": {"Vzz_1e21_V_per_m2": 9.35, "asymmetry": 0.17, "Vzz_axis": "at right angles to c (towards a neighbouring Sn)", "isotope": "17O", "quadrupole_coupling_size_MHz": 5.79, "highest_NQR_line_MHz": 1.73}, "O2": {"Vzz_1e21_V_per_m2": 12.9, "asymmetry": 0.2, "Vzz_axis": "at right angles to c (towards a neighbouring Fe)", "isotope": "17O", "quadrupole_coupling_size_MHz": 7.99, "highest_NQR_line_MHz": 2.38}, "O3": {"Vzz_1e21_V_per_m2": 10.5, "asymmetry": 0.0, "Vzz_axis": "along c (along its bonds to Fe and Sn)", "isotope": "17O", "quadrupole_coupling_size_MHz": 6.52, "highest_NQR_line_MHz": 1.96}}}, "ground_state": {"method": "r²SCAN+U", "program": "dft", "energy_above_hull_meV_per_atom": 42, "magnetic_order": "ferromagnetic", "kind_of_order_is_decided_in_this_method": false}, "notes_on_the_results": {"notes": ["By Löwdin's projections, O1's p orbital along the axis of Vzz holds 1.54 electrons, and the two across it 1.79 each on average; O2's p orbital along the axis of Vzz holds 1.48 electrons, and the two across it 1.76 each on average; O3's p orbital along the axis of Vzz holds 1.52 electrons, and the two across it 1.77 each on average. These counts move charge from anions to cations, so they compare only between sites with like neighbours, and to about 0.03 electron. In our tests such counts followed large changes of a gradient, but not always those of about 10%.", "At Sr, Fe and Sn, a coarser mesh of k-points may change the gradient by up to a quarter, or by 0.04 × 10²¹ V/m² where it is small.", "The remaining notes are on the crystal's structure and ground state.", "The magnetic order is undecided, since the lowest states are too close to rank with confidence.", "The Fe ions lie on a symmetry axis and, by a rough count from the net moment, may have their d level partly filled, and no run started from a Jahn–Teller distortion that alternates from ion to ion. So r²SCAN+U could have missed a gap that needs such a distortion, or an order of the orbitals or charges.", "The electrons with a U may settle in several states, and this is the lowest that a search found in this cell.", "The crystal comes out as a metal with its U, which suits insulators: a U favours moments, and an order of charges or orbitals that would open a gap can be missed."]}, "run_times": {"this_property": ["r²SCAN+U single point with electric field gradients, 2 runs (10 atoms, spin-polarised): 30 s (3,150 k-points) and 44 s (1,536 k-points) on 16 vCPUs.", "r²SCAN+U single point (10 atoms, 1,024 k-points, spin-polarised): 32 s on 16 vCPUs (Intel Xeon).", "Together these used 28 vCPU-minutes."]}}